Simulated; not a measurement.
{"formula": "Y2PdAg3", "space_group": "Pmm2", "property": "optical response and colour of a metal", "method": {"name": "r²SCAN", "program": "dft", "known_error": "In our tests on 21 metals, its reflectance near 633 nm missed the measured one by 4 percentage points in the median, but by 19 to 28 in copper, TiN and AuAl₂, and in an earlier test by 38 in VN."}, "notes": ["The spectrum is that of independent particles, without local fields or spin–orbit coupling. The free electrons' damping isn't calculated, but taken as 0.1 eV. The transitions between bands are smeared by 0.1 eV, and their lifetimes, which would smooth peaks and dips, are left out.", "A reflectance is a flat surface's at normal incidence, and the colour is that of its mirror reflection in daylight. They and ε are means over polarisations. The film is free-standing and has that mean ε, and the sunlight is AM1.5G. The sphere is far smaller than the wavelength, and a value for a range is a mean over photon energy.", "r²SCAN puts the filled d bands of Ag too high, so any transitions from them begin too low, in a true metal by some tenths of an eV.", "The lowest plasmon is taken as the first energy at which ε₁ rises through zero with an ε₂ under 2, or under 5 if that zero is sharp. The strongest peak of energy loss can lie far higher. Over 8 eV ε₁ often grazes zero, so the plasmon can be many eV wide, and another zero could have counted. Its energy hasn't been tested against measurement."], "structure": {"cell": {"a": 3.447, "b": 4.688, "c": 8.015}, "sites": [["Y", "1a", 0, 0, 0], ["Y", "1b", 0, 0.5, 0.4559], ["Pd", "1c", 0.5, 0, 0.3079], ["Ag", "1c", 0.5, 0, 0.6434], ["Ag", "1d", 0.5, 0.5, 0.1383], ["Ag", "1d", 0.5, 0.5, 0.8037]], "relaxed_in": "r²SCAN", "starting_structure": "a calculated one from the Alexandria database"}, "values": {"unscreened_plasma_energy_of_free_electrons_eV": 4.77, "least_unscreened_plasma_energy_over_polarisations_eV": 3.71, "polarisation_of_plasmon_and_onset": "along b", "lowest_plasmon_eV": 10.43, "interband_onset_eV": null, "reflectance_percent": {"450 nm": 42, "550 nm": 59, "633 nm": 69, "650 nm": 70}, "permittivity_at_633_nm": {"ε1": -9.5, "ε2": 9.6}, "interband_ε2": {"0.5 eV": 56, "0.75 eV": 46, "1 eV": 38, "1.25 eV": 24, "1.5 eV": 20, "2 eV": 9.0, "3 eV": 6.9, "5 eV": 5.6}, "plasmonic_quality_−ε1/ε2_at_633_nm": 1.0, "colour_CIELAB": {"L*": 82, "a*": 2, "b*": 17, "C*": 17}, "sunlight_absorbed_by_an_opaque_piece_percent": 34, "daylight_through_a_10_nm_film_percent": 43, "width_of_hyperbolic_range_eV": 0.0, "absorption_of_a_small_sphere_in_water_um2_per_um3": {"400 to 700 nm": 31, "700 to 1350 nm": 4.2}, "mean_interband_ε2_from_800_to_2500_nm": 35}, "ground_state": {"method": "r²SCAN", "program": "dft", "energy_above_hull_meV_per_atom": 86, "magnetic_order": "none"}, "notes_on_the_results": {"notes": ["The free electrons' plasma energy is 4.77 eV (3.7 along a, 5.5 along b and 5.0 along c). The plasmon is given for light polarised along b, where the crystal conducts best. That polarisation's ε₁ first rises through zero at 2.82 eV, but with an ε₂ of 5.7 that is too damped to count as a plasmon. The lowest zero that is sharp, or has little loss, is the plasmon at 10.43 eV.", "Up to 8 eV, the mean ε₂ of the transitions between bands has local peaks of 8.0 at 3.3 eV and 6.3 at 5.5 eV. For light polarised along b, the ε₂ of the transitions between bands is already over 1 at 0.3 eV, the lowest energy that is looked at, so no onset is given. A clear window, in which it stays under 1 just above the plasmon, is looked for only where the plasmon lies under 5 eV.", "At 633 nm, depending on the polarisation, it reflects 64% along a, 70% along b and 73% along c, a contrast of 9 points.", "Between 0.5 and 5 eV, a small sphere of it in water absorbs with its most prominent peak at 4.40 eV, where its cross-section for each volume is 72 μm² per μm³ and ε is −1.4 + 4.7i for the polarisation that absorbs most. The sphere's plasmon needs ε₁ near −3.5 and a small ε₂.", "From 5.02 eV to 5.58 eV, ε₁ is negative for one polarisation and positive for another, and that is the widest of several such stretches. But to count as hyperbolic it has to be larger in size than ε₂ in both, and no such range is 0.05 eV wide. Within that stretch it comes nearest at 5.12 eV, where ε is 0.32 + 4.5i along a, 0.83 + 6.6i along b and −0.77 + 6.4i along c."]}, "run_times": {"this_property": ["r²SCAN single point with independent-particle optics (6 atoms, 448 k-points, 224-point k-mesh for the optics, 103 bands, k·p interpolation between the k-points): 77 s on 4 vCPUs (Intel Xeon)."]}}